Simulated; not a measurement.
{"formula": "Ca4Au3In", "space_group": "Pmmm", "property": "Mössbauer parameters", "of": {"nucleus": "197Au"}, "method": {"name": "r²SCAN", "program": "dft", "known_error": "Those of linear gold(I) were 11 to 38% too small, and those of square-planar gold(III) up to 1.9 mm/s off, most of all where the measured one is near zero."}, "notes": ["Spin–orbit coupling is left out, which can move the gradients at and beside Au and In. In our tests it moved some heavy elements' by next to nothing, and Bi's in Bi₂Se₃ by over half.", "The line was fitted to shifts from −1.47 to +2.45 mm/s, so one outside that range may be further off."], "values": {"sites": {"Au1": {"isomer_shift_mm_per_s": null, "quadrupole_splitting_mm_per_s": 0.81, "Vzz_1e21_V_per_m2": 7.31, "asymmetry": 0.53, "Vzz_axis": "along c"}, "Au2": {"isomer_shift_mm_per_s": null, "quadrupole_splitting_mm_per_s": 0.75, "Vzz_1e21_V_per_m2": 6.93, "asymmetry": 0.31, "Vzz_axis": "along a"}}}, "structure": {"cell": {"a": 3.645, "b": 5.221, "c": 10.341}, "sites": [["Ca", "1a", 0, 0, 0], ["Ca", "1c", 0, 0, 0.5], ["Ca", "2r", 0, 0.5, 0.2381], ["Au", "1f", 0.5, 0.5, 0], ["Au", "2s", 0.5, 0, 0.2543], ["In", "1h", 0.5, 0.5, 0.5]], "relaxed_in": "r²SCAN", "starting_structure": "a calculated one from the Alexandria database"}, "ground_state": {"method": "r²SCAN", "program": "dft", "energy_above_hull_meV_per_atom": 48, "magnetic_order": "none"}, "notes_on_the_results": {"notes": ["The parameters are for atoms at rest. Velocities are for the γ ray of 77.3 keV. The splitting has the sign of eQVzz, for the ground level's tabulated quadrupole moment Q of +547 mb (Stone, IAEA, INDC(NDS)-0833, 2021). A site's number counts its element's sites in the structure's order.", "At Au1 the isomer shift comes out as +6.82 mm/s.", "At Au2 the isomer shift comes out as +5.92 mm/s.", "By Löwdin's projections in the DFT code, Au1's d orbitals hold 9.71 electrons, and dxy + dx²−y² − (dxz + dyz)/2 − dz² is 0.00, with z along the axis of Vzz; Au2's d orbitals hold 9.71 electrons, and dxy + dx²−y² − (dxz + dyz)/2 − dz² is −0.01, with z along the axis of Vzz. These counts move charge from anions to cations, so they compare only between sites with like neighbours, and to about 0.03 electron. A positive imbalance makes Vzz more positive, but uneven p orbitals, which aren't counted, often outweigh it.", "The isomer shift is against a source in Pt, from the density at the nucleus by a straight line that is fitted to the measured shifts of 12 sites. It misses those by nearly a fifth of their range, so the shift isn't given as a value."]}, "run_times": {"this_property": ["r²SCAN single point with electric field gradients (8 atoms, 2,016 k-points): 83 s on 4 vCPUs (Intel Xeon).", "r²SCAN single point with electric field gradients on a coarser k-mesh as a check (8 atoms, 936 k-points): 54 s on 4 vCPUs (Intel Xeon).", "r²SCAN single point (8 atoms, 448 k-points): 31 s on 4 vCPUs (AMD EPYC).", "Together these used 11 vCPU-minutes."]}}